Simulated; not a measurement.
{"formula": "NaAg2AsO4", "space_group": "I-42m", "property": "effective masses", "method": {"name": "r²SCAN without spin–orbit coupling or phonons, as the bare bands' conductivity masses, averaged over each edge's carriers at 300 K", "program": "The DFT code and BoltzTraP2 26.3.1"}, "notes": ["A carrier's mass is the harmonic mean over directions.", "The distance to the next band is the least at one k-point, among the states within 0.1 eV of the edge.", "Coordinates of k are in the reciprocal axes of the conventional cell.", "The remaining notes are on the crystal's structure and ground state.", "r²SCAN puts Cu's and Ag's filled d levels too high, so such a compound's gap is typically 0.8 to 1.5 eV too narrow, and can close."], "caution": "Some of these results are doubtful; see the notes after them.", "values": {"electron_mass_mₑ": 0.34, "electron_masses_by_direction_mₑ": {"in the ab plane": 0.35, "along c": 0.34}, "electron_density_of_states_mass_mₑ": 0.34, "effective_density_of_conduction_states_at_300_K_per_cm3": 4.9e+18, "conduction_bottom_at": "Γ", "distance_to_the_next_conduction_band_eV": "over 5", "hole_mass_mₑ": 5.3, "hole_masses_by_direction_mₑ": {"in the ab plane": 3.8, "along c": 25}, "hole_density_of_states_mass_mₑ": 11, "effective_density_of_valence_states_at_300_K_per_cm3": 9.7e+20, "valence_top_at": "zone-boundary point k = (0.5, 0.5, 0)", "distance_to_the_next_valence_band_eV": 0.0}, "structure": {"cell": {"a": 4.891, "c": 10.055}, "sites": [["Na", "2a", 0, 0, 0], ["Ag", "4d", 0, 0.5, 0.25], ["As", "2b", 0, 0, 0.5], ["O", "8i", 0.2018, 0.2018, 0.404]], "relaxed_in": "r²SCAN", "starting_structure": "a calculated one, made by putting other elements into a structure from the Materials Project or the Crystallography Open Database and relaxing it with the learned potential PET-OMat"}, "ground_state": {"method": "r²SCAN", "program": "dft", "energy_above_hull_meV_per_atom": 32, "magnetic_order": "none"}, "notes_on_the_results": {"notes": ["Electrons, whose edge lies at Γ: 0.35 mₑ in the ab plane and 0.34 along c, with a harmonic mean of 0.34. Their density-of-states mass, with all bands and valleys, is 0.34 mₑ. At the edge's own wavevector, the next band lies 5.32 eV higher. Among the states within 0.1 eV of the edge, that vertical distance falls to about 5.18 eV.", "The gap of these bands, 0.99 eV, is well under HSE06's with spin–orbit coupling, 2.16, so their edges may be other states than the real ones, or have other shapes."], "on_the_method": {"known_error": "We have no test on bands as narrow as its holes', whose masses depend strongly on the functional, and whose real carriers often hop as small polarons."}}, "run_times": {"this_property": ["r²SCAN single point with band energies, 3 runs (8 atoms, 200 k-points): from 7 s (bands at 24 k-points) to 19 s (bands at 212 k-points) on 4 vCPUs (Intel Xeon), summing to 35 s.", "r²SCAN single point with band energies, 3 runs (8 atoms, 200 k-points): from 10 s (bands at 266 k-points) to 13 s (bands at 320 k-points) on 16 vCPUs (Intel Xeon), summing to 35 s.", "BoltzTraP2, band interpolation and Boltzmann transport (8 atoms, 4 bands, 510 irreducible k-points): 21 s on 4 vCPUs (Intel Xeon).", "Together these used 13 vCPU-minutes."]}}